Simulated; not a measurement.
{"step": "cyclo[CH2CH2CH2CH2CH2]* → cyclo[CH2CH2CH2CH2CH]* + H*", "face": "θ-CuAl₂(001)", "about": "Part of a network of reactions for the thermal atomic layer deposition of CuAl2 on itself. The slab was cut from the crystal at rev-vdW-DF2's lattice (a = 6.044, c = 4.870 Å), and is 7.1 Å thick, with its lowest 55% of atoms held and Al outermost. In rev-vdW-DF2 it had the lowest surface energy of 29 endings of 9 low-index faces that aren't polar, each in its smallest cell, at chemical potentials midway between those of the film's equilibria with its two neighbouring solids. In rev-vdW-DF2's tests of this slab with Cl, CO and an adatom, a finer k-mesh than the energies' moved an energy of adsorption by up to 0.07 eV (5.8%), a wider cell (where the site was the same) by 0.02 eV (1.8%), and more held layers by 0.10 eV (8.0%), where the percentages are of those energies' mean size. The film is taken to be this form of the crystal, though it may grow in another, or be amorphous.", "method": "Plane-wave PAW DFT in our DFT code. rev-vdW-DF2 made the structures and vibrations, from starts that learned potentials proposed, and r²SCAN+rVV10, optB88-vdW and RPBE are single points on those structures. optB88-vdW is close kin to rev-vdW-DF2, so their agreement shows little, and RPBE has no dispersion, so it binds large fragments too weakly. A star marks what is adsorbed. Each fragment is alone in its cell on a clean face, where a film that grows is crowded and rough. Energies are electronic, with no zero-point energy unless they say so. The slab is Al64Cu24, with its lowest 48 atoms held, in a cell of 1.46 nm² by 25 Å, with a dipole correction. Its k-mesh is 3×3 for structures and 3×3 for energies, which are extrapolated from a Gaussian smearing of 0.2 eV. Each energy had a search for lower electronic states. rev-vdW-DF2's also tested for a magnet, and the other methods have spin only where it found one. Wavenumbers are with the slab held still, so by the reduced mass the stretch of a bond to one of its atoms is too low, by up to about half where that atom is much the lighter. Reactants and products are each at their lowest found, and apart, from runs that aren't among those timed here. Free molecules and solids were relaxed in rev-vdW-DF2 too, in cells and meshes of their own, and each method has one cutoff for them and the slab. Atoms count as bonded within 1.22 times the sum of their covalent radii plus 0.1 Å, and hollows of different stacking aren't told apart.", "search": "The learned potential PET-MAD began 18 scans and 40 guesses with the bonds half made, and refined the lowest, which it also tried at 24 other places. Another learned potential climbed from 32 copies of the lowest tops. DFT tried 4 of the lowest paths, and a lower one may exist. Moves between sites and conformers are taken to be faster than the step. One calculator jumped between all these structures, which is the likely cause of any warning on its trajectory's energy.", "known_errors": ["Against 15 barriers of small molecules on Ru, Rh, Ir and NiAl, derived from measurements (three are those of functionals that match molecular beams, one of them RPBE), the mean absolute error was 0.41 eV (46% of the mean size) in rev-vdW-DF2, 0.50 (55%) in r²SCAN+rVV10, 0.35 (39%) in optB88-vdW and 0.16 (18%) in RPBE. On average rev-vdW-DF2 put the 7 from the gas 0.56 eV (77%) too low, the 5 splittings on the surface 0.29 eV (31%) too low and the 3 recombinations 0.28 eV (22%) too high. In rev-vdW-DF2, 29 differences between them of over 0.2 eV (0.87 on average) were 58% off, and 86% had the right sign. So rev-vdW-DF2 missed our pass mark (0.2 eV and 25%, with differences under 50% off and 85% right in sign). RPBE met it. Trends between faces are barely tested. No measured case had a halogen, a precursor or a large ligand, or was on Mo or a silicide.", "A random 162 steps were searched again on PET-MAD alone, about three times as hard and from another seed. In rev-vdW-DF2 its top was over 0.1 eV lower (about 14% of a typical barrier) in 24, and that much higher in 11. Only 10 of the lower ones were converged saddles that lead to the products, and those were at most 0.5 eV lower.", "As a test of the program alone, VASP made r²SCAN+rVV10 single points on the same structures for 1099 steps of smaller fragments without spin. Its barriers differed from our DFT code's by a mean 0.004 eV (0.6% of their mean size), and by at most 0.03."], "outcome": "The top is a saddle that was converged on DFT's forces, with a negative curvature along its mode. DFT relaxations from its two sides gave the structures before and after it. Those could stop at 0.05 eV/Å, so either may be a shelf and no true minimum.", "top_above_the_reactants_eV": {"rev-vdW-DF2": 1.27, "r²SCAN+rVV10": 1.23, "optB88-vdW": 1.34, "RPBE": 1.46, "range": "0.23 eV, 17% of their mean size (0.11 eV without RPBE)"}, "top_above_the_free_molecule_eV": {"rev-vdW-DF2": 0.88, "r²SCAN+rVV10": 0.85, "optB88-vdW": 0.87, "RPBE": 1.63, "range": "0.78 eV, 74% of their mean size (0.03 eV without RPBE)", "signs": "agree"}, "reaction_energy_eV": {"rev-vdW-DF2": 0.27, "r²SCAN+rVV10": 0.35, "optB88-vdW": 0.2, "RPBE": 0.4, "range": "0.20 eV, 66% of their mean size (0.15 eV without RPBE)", "signs": "agree"}, "rates": {"about": "By transition-state theory, at kT/h over the highest in free energy of the top and the two sides, with no tunnelling, diffusion or count of equivalent paths. Where two fragments meet, a constant is per site, and is to be multiplied by both coverages. The adsorbate's atoms vibrate harmonically on a rigid slab, with imaginary modes and those under 50 cm⁻¹ raised to that, which understates the entropy of what is loosely bound.", "°C": [200, 300, 400], "forward": {"rev-vdW-DF2_zero_point_change_to_the_top_eV": -0.16, "rev-vdW-DF2_prefactor_over_the_top_at_300_°C_per_s": "3.3e+11", "log10_rate_constant_per_s": {"rev-vdW-DF2": [-0.4, 1.7, 3.2], "r²SCAN+rVV10": [0.1, 2.1, 3.5], "optB88-vdW": [-1.1, 1.1, 2.7], "RPBE": [-2.4, 0.1, 1.8], "range": [2.5, 2.0, 1.7], "range_without_RPBE": [1.2, 1.0, 0.8]}}, "backward": {"rev-vdW-DF2_zero_point_change_to_the_top_eV": -0.01, "rev-vdW-DF2_prefactor_over_the_top_at_300_°C_per_s": "5.1e+12", "log10_rate_constant_per_s": {"rev-vdW-DF2": [2.0, 3.9, 5.2], "r²SCAN+rVV10": [3.4, 5.1, 6.2], "optB88-vdW": [0.6, 2.7, 4.2], "RPBE": [1.5, 3.5, 4.8], "range": [2.8, 2.4, 2.0], "range_without_RPBE": [2.8, 2.4, 2.0]}}, "from_the_gas": {"about": "Of an ideal gas that is trapped at every collision, and then either leaves or takes this step, on 15 sites a nm².", "collisions_per_site_and_s_at_10_Pa": [9600.0, 8800.0, 8100.0], "log10_chance_per_collision": {"rev-vdW-DF2": [-12.0, -10.5, -9.4], "r²SCAN+rVV10": [-11.7, -10.3, -9.2], "optB88-vdW": [-11.9, -10.4, -9.3], "RPBE": [-20.0, -17.1, -15.0], "range": [8.3, 6.8, 5.8], "range_without_RPBE": [0.3, 0.2, 0.2]}}}, "in_rev-vdW-DF2": {"apart": {"cyclo[CH2CH2CH2CH2CH2]*": "no bond to the slab", "cyclo[CH2CH2CH2CH2CH]*": "C to 1 Al", "H*": "H to 1 Al"}, "along_the_path": {"before": {"eV_against_the_top_on_the_structures_mesh": -1.26, "parting_C1–H2_Å": 1.11, "bonded": "no bond to the slab"}, "top": {"eV_against_the_top_on_the_structures_mesh": 0.0, "parting_C1–H2_Å": 1.51, "bonded": "C to 1 Al; H to 2 Al"}, "after": {"eV_against_the_top_on_the_structures_mesh": -1.07, "parting_C1–H2_Å": 2.51, "bonded": "C to 1 Al; H to 2 Al"}}, "at_the_top": {"bonds_to_the_slab_Å": {"C1–Al(s)": [2.25], "H2–Al(s)": [1.73, 2.02]}, "own_bonds_Å": {"C1–C4": 1.53, "C4–C7": 1.54, "C7–C10": 1.53, "C1–C13": 1.54, "C10–C13": 1.54}, "bader_charge_e": -0.92, "bader_charges_e": {"C1": -0.38, "C4": 0.03, "C7": 0.04, "C10": 0.04, "C13": 0.03}, "work_function_eV": {"clean": 4.06, "with_it": 3.78}, "largest_move_of_a_slab_atom_Å": 0.34, "wavenumbers_cm-1": "1264i 42 47 63 93 146 176 263 381 543 628 804 841 843 868 879 893 925 958 996 1014 1054 1121 1146 1163 1202 1230 1259 1279 1291 1296 1407 1419 1436 1448 1497 2762 2854 2874 2921 2940 2954 2986 2990 2998", "structure_Å": "C1 0.00 0.00 2.38; H2 0.77 0.74 1.30; H3 -0.66 -0.88 2.33; C4 -0.68 1.21 3.04; H5 -1.76 1.06 3.17; H6 -0.57 2.11 2.39; C7 0.09 1.43 4.35; H8 -0.34 0.80 5.15; H9 0.05 2.48 4.69; C10 1.51 0.96 4.02; H11 2.13 0.78 4.91; H12 2.02 1.73 3.41; C13 1.28 -0.31 3.18; H14 2.15 -0.54 2.53; H15 1.13 -1.19 3.83; Al(s) -0.15 -0.16 0.14; Al(s) 1.82 1.82 -0.04"}}, "notes": ["In RPBE the reactant lies above the free molecule at this structure, so that method's rates here mean little.", "No barrier was sought between the gas and its adsorbed state."], "run_times": ["a search for a fragment's poses with the learned potential PET-MAD (103 atoms): 664 s on 16 vCPUs (AMD EPYC).", "a search for a step's saddles with the learned potential PET-MAD (103 atoms): 1,313 s on 16 vCPUs (Intel Xeon).", "rev-vdW-DF2 search for a saddle and its ends in our DFT code, with the learned potential PET-MAD choosing the steps, 2 runs (103 atoms): 905 to 1,921 s each on 16 vCPUs (AMD EPYC).", "rev-vdW-DF2 relaxation of a slab in our DFT code (88 atoms): 45 s on 16 vCPUs (AMD EPYC).", "rev-vdW-DF2 single point on a slab in our DFT code, with a search for lower electronic states, 3 runs (88 to 103 atoms): 29 to 1,129 s each on 16 vCPUs (AMD EPYC, Intel Xeon).", "r²SCAN+rVV10 single point on a slab in our DFT code, with a search for lower electronic states, 2 runs (88 to 103 atoms): 112 to 138 s each on 16 vCPUs (AMD EPYC).", "optB88-vdW single point on a slab in our DFT code, with a search for lower electronic states, 2 runs (88 to 103 atoms): 32 to 46 s each on 16 vCPUs (AMD EPYC).", "RPBE single point on a slab in our DFT code, with a search for lower electronic states, 2 runs (88 to 103 atoms): 34 to 41 s each on 16 vCPUs (AMD EPYC).", "searches for saddles and their ends with a learned potential, and not DFT (103 atoms): 29 s on one shared H100.", "rev-vdW-DF2 force constants of an adsorbate by finite differences in our DFT code, 3 runs (103 atoms): 547 to 848 s each on 16 vCPUs (AMD EPYC)."]}